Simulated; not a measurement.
{"formula": "SrAlF5", "space_group": "C2/c", "property": "relaxed structure and formation energy", "method": {"name": "r²SCAN", "program": "dft", "known_error": "On oxides and halides in our tests, it missed measured formation enthalpies by 0.07 eV per atom and volumes by 1% on average. Its competing phases and elements may have used any of our builds. Put on one zero, their energies agreed within 0.13 meV per atom in nine of ten, but about one magnetic run in fifty ended in another state."}, "notes": ["A learned potential took the relaxation's first steps, and DFT finished it. No distortion of lower symmetry was looked for, except any that an order of spins or orbitals brings, so the crystal may be unstable against one.", "The hull is built from a list of measured and predicted phases of these elements, in the same method. Most of those were relaxed by a learned potential and then loosely by DFT, which in a few left the potential's cell as it was.", "A label such as F1 counts that element's sites, in the structure's order.", "The formation energy is relative to fcc Sr (ferromagnetic in r²SCAN, unlike the real metal; the moments lower that metal by about 8 meV per Sr atom), fcc Al and F₂ molecules.", "The gap of a halide in r²SCAN is typically 25 to 35% too narrow, by our tests."], "caution": "Some of these results are doubtful; see the notes after them.", "values": {"formation_energy_eV_per_atom": -4.01, "energy_above_hull_meV_per_atom": 46, "cohesive_energy_eV_per_atom": 5.41, "band_gap_eV": 7.88, "gap_is_direct": true, "least_direct_gap_eV": 7.88, "density_g_per_cm3": 3.41, "volume_Å3_per_atom": 14.56, "magnetic_order": "none", "dimensions_of_bonding": 3, "is_polar": false, "nearest_neighbours_Å": {"Al–F": 1.75, "Sr–F": 2.37}, "neighbours": {"Sr": "7 F at 2.37 to 2.64 Å [distorted SrF₇ pentagonal bipyramid]", "Al": "6 F (2 at 1.75, 2 at 1.81 and 2 at 1.91 Å) [AlF₆ octahedron]", "F1": "2 Al at 1.91 Å (159° apart) and 1 Sr at 2.64 Å", "F2": "1 Al at 1.81 Å and 2 Sr at 2.44 and 2.45 Å", "F3": "1 Al at 1.75 Å and 1 Sr at 2.37 Å"}, "shortest_distances_of_other_pairs_Å": {"Sr–Al": 3.53, "Al–Al": 3.76, "Sr–Sr": 3.81}, "lowest_mixture_of_other_formulas": [{"formula": "Sr5Al2F16", "space_group": "Ccce", "share_of_atoms": 0.657, "formation_energy_eV_per_atom": -4.128, "structure_is_from": "the Materials Project"}, {"formula": "AlF3", "space_group": "R-3c", "share_of_atoms": 0.343, "formation_energy_eV_per_atom": -3.87, "structure_is_from": "the Materials Project"}], "energy_above_that_mixture_meV_per_atom": 29}, "measured": ["Measured on SrAlF5 (P21/c): volume 12.76 Å³/atom (295 K, diffraction)."], "structure": {"cell": {"a": 9.061, "b": 6.585, "c": 7.521, "beta": 114.7}, "sites": [["Sr", "4e", 0, 0.4537, 0.25], ["Al", "4a", 0, 0, 0], ["F", "4e", 0, 0.0534, 0.25], ["F", "8f", 0.0131, 0.2714, 0.9728], ["F", "8f", 0.2126, 0.0185, 0.6091]], "relaxed_in": "r²SCAN", "before_relaxation": {"source": "a calculated one from the Alexandria database", "space_group": "C2/c", "cell": {"a": 9.114, "b": 6.657, "c": 7.642, "beta": 114.37}, "sites": [["Sr", "4e", 0, 0.4556, 0.25], ["Al", "4a", 0, 0, 0], ["F", "4e", 0, 0.0527, 0.25], ["F", "8f", 0.0104, 0.2725, 0.9732], ["F", "8f", 0.2132, 0.0152, 0.6066]]}}, "notes_on_the_results": {"notes": ["Through its 7 F, Sr shares edges with 2 Sr and 2 Al, and corners with 4 Al. Through its 6 F, Al shares edges with 2 Sr, and corners with 4 Sr and 2 Al (Al–F–Al 159°).", "The crystal lies 46 meV per atom above another structure of this formula, a measured one (COD 1545625) in space group P2_1/c. That structure has a formation energy of −4.056 eV per atom and 12.6 Å³ per atom, and is listed with 56 atoms in its primitive cell. On its own mesh of k-points, that structure's gap is 8.4 eV in r²SCAN.", "No moments survive from a start with parallel spins.", "The band gap is direct, at Γ."]}, "run_times": {"relaxation_and_ground_state": ["The learned potential PET-MAD, first guess at the structure, which DFT may not use (14 atoms): 11 s on 4 vCPUs (Intel Xeon).", "r²SCAN single point, 2 runs (14 atoms): 16 s (48 k-points, spin-polarised) and 21 s (196 k-points) on 4 vCPUs (Intel Xeon).", "r²SCAN relaxation (14 atoms, 48 k-points, 6 steps): 10 s on 16 vCPUs (Intel Xeon).", "r²SCAN single point with band energies (14 atoms, 48 k-points, bands at 108 k-points): 7 s on 16 vCPUs (AMD EPYC).", "r²SCAN single point with band energies (14 atoms, 48 k-points, bands at 5 k-points): 18 s on 4 vCPUs (Intel Xeon).", "Together these used 8.9 vCPU-minutes."]}}